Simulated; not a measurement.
{"material": "amorphous SiO₂/largely crystalline HfO₂ with an oxide layer of 75% Th and 25% Mg", "family": "dipole layers between amorphous silica and largely crystalline hafnia", "design": {"dopant": "Th", "codopant": "Mg", "share": 25}, "added_cations_1e14_per_cm2": {"Mg": 1.81, "Th": 5.44}, "method": "Learned potentials made this structure. NEP89 quenched the two films, and PET-MAD relaxed them, and then, with every mass set to 25 u, melted the middle of the stack at 5000 K, held it at 3200 K for 4.5 ps, cooled it to 1400 K in 9 ps and then to 100 K, and relaxed it. r²SCAN at 500 eV (PAW, Γ point, dipole correction) then relaxed it for up to 12 steps, towards 0.12 eV/Å. Atoms tagged 0 stayed where the potentials put them, and those tagged 2 moved as one body. The undoped stacks' and crystalline oxides' values were calculated beforehand in the DFT code, with the same PAW files. A threshold shift is the vacuum step of a blank, which is the same stack with a layer of HfO₂, less this stack's.", "check_against_measurements": "This method missed its check: for six elements, differences between mean shifts were 0.32 V off, where 0.25 was allowed and predicting no change gives 0.44. That supports a large change's direction, and not its size. The other quantities are unchecked. No measured shift was compared for Th.", "limits": "There is no silicon channel, gate metal or fixed charge, and the layer was put at the interface by hand. The potentials have no explicit long-range electrostatics. PET-MAD's energies favour large dipoles more than r²SCAN's do, so it probably exaggerates differences between layers. The slab's free faces can set its gap. The melt's height is fixed by an assumed volume for each oxide, which the added thickness mostly repeats.", "note": "This is one small glass. Its step scatters from glass to glass by 0.6 to 1.2 V, depending on the layer, so only the mean of many is a prediction. A state's shares are as the DFT code divides it among the atoms, and another division would give other shares.", "zero_of_the_shifts": "The blank only adds HfO₂ to HfO₂, which should shift nothing, yet its vacuum step lies 0.26 ± 0.05 V from that of the stack with no layer, for an unknown cause. So the zero of these shifts is unsure by about that much, and those from the blank were mostly more negative than the measured ones.", "threshold_shift_of_all_cells_V": {"mean": -0.426, "standard_error": 0.066, "cells": 126, "mean_from_the_stack_with_no_layer": -0.151}, "r2SCAN": {"vacuum_step_hafnia_less_silica_eV": -1.37, "slab_gap_eV": 3.911, "highest_filled_state_shares": {"O": 0.95, "Si": 0.04, "Hf": 0.0, "Th": 0.01, "Mg": 0.01}, "lowest_empty_state_shares": {"O": 0.39, "Si": 0.0, "Hf": 0.61, "Th": 0.0, "Mg": 0.0}, "threshold_shift_V": -0.215, "largest_force_left_eV_per_angstrom": 0.112, "dopants": {"Mg": {"effective_coordination_number": 4.66, "oxygen_bond_angstrom": 1.98, "share_of_its_oxygens_on_Si": 0.4, "share_of_its_oxygens_on_Hf": 0.6}, "Th": {"effective_coordination_number": 5.37, "oxygen_bond_angstrom": 2.32, "share_of_its_oxygens_on_Si": 0.41, "share_of_its_oxygens_on_Hf": 0.62}}, "Si_O_Si_bridges": 41, "oxygens_on_one_Si": 14, "O_O_bonds": 0}, "structure_from_the_learned_potentials": {"cell_angstrom": [10.5, 10.5, 29.0], "elements": "O O Si O O O O Si O O O Si O O O Si O Si Si O O O O O O O Si O Si Si O O O Si O O Si O Si O Si O O O O Si O O Si O Si O O O O Si O O Si O O Si Si O O Si Si O Si Si O O O Hf O Hf O Hf Hf Hf Hf Hf O O O O O Hf O O O O O O O Hf O Hf O Hf O Hf O O Hf O Hf O Hf O O O Hf O O O O Hf O O O O O Hf O Hf Hf O O O Hf O Hf O O O O Hf O Hf O O O O O O O O Th O Th O O O Th Mg O Th O O O Mg Th Th O O", "tags": "0111011001111001111101001101100101010000011001100000110001111011000011011112221212222212111212112221222111221211112221221212112112111111222221211111111111111111111111", "positions_angstrom": [[8.967, 6.445, 8.141], [5.869, 0.469, 11.304], [0.378, 4.556, 11.247], [4.892, 6.61, 9.828], [9.405, 0.626, 8.028], [8.572, 6.877, 12.792], [9.542, 4.845, 10.349], [9.169, 3.607, 6.272], [5.308, 5.463, 5.314], [1.826, 7.338, 13.915], [6.727, 8.79, 12.353], [7.333, 7.392, 11.849], [0.678, 3.554, 16.247], [7.286, 8.563, 7.905], [1.901, 3.538, 7.554], [6.628, 2.24, 14.069], [8.516, 0.673, 10.524], [2.058, 4.364, 8.92], [9.647, 10.493, 9.524], [2.807, 9.556, 9.681], [4.008, 9.13, 7.394], [3.65, 4.612, 8.99], [6.119, 5.39, 7.746], [0.86, 5.498, 8.815], [2.678, 10.203, 12.236], [6.101, 6.332, 12.067], [3.455, 10.267, 8.39], [0.018, 3.513, 12.403], [1.795, 9.764, 10.949], [6.698, 5.622, 6.194], [3.082, 10.198, 5.232], [7.453, 2.171, 12.612], [2.336, 0.606, 7.566], [7.238, 1.425, 11.157], [7.866, 4.524, 5.847], [7.716, 2.97, 15.057], [9.377, 0.523, 6.401], [7.292, 7.122, 5.839], [1.704, 3.716, 5.952], [3.676, 7.601, 5.099], [1.979, 0.696, 5.971], [0.55, 0.18, 10.34], [3.964, 4.84, 11.827], [3.804, 6.419, 7.278], [4.608, 0.813, 8.912], [1.914, 7.211, 12.31], [6.424, 2.407, 10.112], [8.884, 2.026, 5.948], [8.414, 7.812, 8.816], [9.402, 3.874, 7.858], [4.685, 5.792, 8.47], [0.396, 0.261, 5.823], [1.192, 5.812, 11.854], [1.158, 8.327, 11.403], [2.661, 4.949, 5.389], [9.754, 5.168, 8.762], [0.123, 4.007, 5.59], [10.044, 5.522, 14.619], [3.732, 3.372, 14.924], [3.558, 7.393, 11.945], [7.783, 7.4, 10.27], [7.172, 8.71, 6.271], [8.882, 6.69, 14.391], [1.557, 3.724, 10.368], [8.358, 9.813, 5.902], [4.127, 9.036, 5.778], [3.829, 6.07, 5.696], [2.122, 2.226, 5.395], [4.622, 6.187, 11.418], [5.004, 1.542, 10.282], [5.762, 9.239, 5.605], [9.548, 8.899, 9.204], [5.793, 6.978, 18.29], [3.795, 3.02, 18.418], [7.071, 8.896, 16.315], [3.862, 9.361, 22.367], [0.361, 5.48, 23.847], [2.11, 1.524, 23.47], [3.948, 8.209, 18.524], [7.358, 4.117, 22.377], [5.598, 0.457, 19.748], [2.111, 6.777, 23.475], [9.101, 5.527, 21.895], [7.363, 7.925, 23.901], [9.098, 0.276, 21.884], [0.36, 7.922, 23.897], [2.012, 7.991, 19.105], [0.36, 4.114, 22.372], [3.97, 4.2, 20.214], [0.339, 9.916, 20.076], [5.453, 4.242, 18.038], [5.613, 8.246, 22.086], [0.54, 9.342, 16.849], [2.109, 5.526, 21.891], [0.209, 6.879, 20.279], [0.026, 8.165, 18.592], [7.358, 2.672, 23.899], [7.36, 9.363, 22.367], [9.107, 3.0, 22.083], [9.159, 5.568, 19.774], [9.109, 8.247, 22.083], [0.359, 9.362, 22.368], [7.355, 0.23, 23.841], [0.403, 4.326, 20.144], [9.135, 9.802, 16.095], [8.96, 9.594, 18.185], [9.106, 1.526, 23.469], [5.608, 3.0, 22.085], [5.871, 0.006, 16.368], [5.612, 5.529, 21.893], [3.926, 9.573, 20.281], [10.245, 0.844, 15.206], [0.464, 3.405, 18.239], [3.864, 1.593, 19.904], [3.862, 0.227, 23.84], [2.112, 2.997, 22.08], [0.36, 2.67, 23.892], [8.931, 0.376, 19.763], [5.607, 0.277, 21.881], [3.861, 7.921, 23.897], [7.334, 4.654, 20.181], [2.11, 8.247, 22.083], [3.896, 6.745, 19.976], [5.612, 6.776, 23.48], [3.486, 2.573, 16.351], [2.294, 0.24, 19.708], [5.608, 1.523, 23.47], [8.647, 7.181, 18.828], [2.301, 4.519, 18.283], [0.352, 0.229, 23.84], [5.487, 5.478, 19.706], [7.274, 1.655, 19.748], [1.981, 5.984, 19.805], [1.826, 1.816, 18.375], [7.552, 6.111, 15.132], [9.642, 1.866, 18.612], [7.357, 5.48, 23.857], [9.109, 6.777, 23.479], [3.857, 2.669, 23.899], [3.86, 4.113, 22.374], [2.107, 0.274, 21.887], [9.126, 4.366, 18.1], [3.86, 5.479, 23.849], [2.948, 10.051, 17.938], [6.26, 0.684, 14.392], [3.733, 4.967, 15.31], [3.456, 7.272, 16.815], [5.43, 1.57, 17.846], [5.55, 6.501, 15.853], [0.558, 6.437, 17.643], [2.034, 0.554, 16.151], [7.294, 9.605, 20.233], [3.76, 2.012, 11.061], [5.221, 3.059, 14.257], [4.744, 9.572, 13.048], [2.888, 3.321, 12.017], [5.54, 9.576, 18.247], [7.464, 2.844, 17.776], [9.379, 8.1, 15.048], [4.976, 7.972, 14.487], [2.499, 2.964, 13.956], [7.227, 8.429, 18.386], [1.664, 6.129, 15.777], [9.971, 3.106, 14.461], [3.977, 10.373, 15.385], [7.72, 0.873, 16.682]]}, "structure_after_r2SCAN": {"cell_angstrom": [10.5, 10.5, 29.0], "elements": "O O Si O O O O Si O O O Si O O O Si O Si Si O O O O O O O Si O Si Si O O O Si O O Si O Si O Si O O O O Si O O Si O Si O O O O Si O O Si O O Si Si O O Si Si O Si Si O O O Hf O Hf O Hf Hf Hf Hf Hf O O O O O Hf O O O O O O O Hf O Hf O Hf O Hf O O Hf O Hf O Hf O O O Hf O O O O Hf O O O O O Hf O Hf Hf O O O Hf O Hf O O O O Hf O Hf O O O O O O O O Th O Th O O O Th Mg O Th O O O Mg Th Th O O", "tags": "0111011001111001111101001101100101010000011001100000110001111011000011011112221212222212111212112221222111221211112221221212112112111111222221211111111111111111111111", "positions_angstrom": [[8.967, 6.445, 8.141], [5.961, 0.479, 11.236], [0.373, 4.505, 11.19], [4.898, 6.605, 9.822], [9.405, 0.626, 8.028], [8.589, 6.794, 12.681], [9.524, 4.815, 10.332], [9.169, 3.607, 6.272], [5.308, 5.463, 5.314], [1.792, 7.299, 13.82], [6.793, 8.769, 12.282], [7.332, 7.35, 11.796], [0.706, 3.441, 15.972], [7.286, 8.563, 7.905], [1.901, 3.538, 7.554], [6.61, 2.24, 13.902], [8.581, 0.7, 10.501], [2.062, 4.373, 8.9], [9.674, 10.484, 9.502], [2.836, 9.544, 9.688], [4.008, 9.13, 7.394], [3.654, 4.61, 8.983], [6.119, 5.39, 7.746], [0.86, 5.498, 8.815], [2.591, 10.17, 12.253], [6.084, 6.306, 12.053], [3.455, 10.267, 8.39], [0.047, 3.399, 12.286], [1.782, 9.735, 10.928], [6.698, 5.622, 6.194], [3.082, 10.198, 5.232], [7.536, 2.241, 12.508], [2.336, 0.606, 7.566], [7.296, 1.46, 11.071], [7.866, 4.524, 5.847], [7.605, 2.986, 14.963], [9.377, 0.523, 6.401], [7.292, 7.122, 5.839], [1.704, 3.716, 5.952], [3.676, 7.601, 5.099], [1.979, 0.696, 5.971], [0.578, 0.173, 10.298], [3.933, 4.816, 11.808], [3.804, 6.419, 7.278], [4.608, 0.813, 8.912], [1.888, 7.175, 12.223], [6.463, 2.43, 10.034], [8.884, 2.026, 5.948], [8.414, 7.812, 8.816], [9.402, 3.874, 7.858], [4.685, 5.792, 8.47], [0.396, 0.261, 5.823], [1.188, 5.757, 11.792], [1.131, 8.279, 11.306], [2.661, 4.949, 5.389], [9.754, 5.168, 8.762], [0.123, 4.007, 5.59], [10.042, 5.401, 14.444], [3.7, 3.238, 14.683], [3.518, 7.363, 11.852], [7.753, 7.35, 10.223], [7.172, 8.71, 6.271], [8.896, 6.59, 14.272], [1.556, 3.68, 10.307], [8.358, 9.813, 5.902], [4.127, 9.036, 5.778], [3.829, 6.07, 5.696], [2.122, 2.226, 5.395], [4.605, 6.156, 11.396], [5.061, 1.546, 10.25], [5.762, 9.239, 5.605], [9.548, 8.891, 9.209], [5.802, 6.875, 17.968], [3.786, 2.865, 18.153], [7.125, 8.884, 15.981], [3.858, 9.24, 22.027], [0.356, 5.358, 23.506], [2.105, 1.403, 23.13], [3.962, 8.111, 18.184], [7.353, 3.996, 22.037], [5.583, 0.331, 19.438], [2.106, 6.655, 23.135], [9.096, 5.406, 21.555], [7.358, 7.803, 23.561], [9.094, 0.155, 21.543], [0.356, 7.801, 23.557], [2.013, 8.071, 18.846], [0.355, 3.992, 22.032], [4.043, 4.029, 19.899], [0.296, 9.814, 19.77], [5.433, 4.154, 17.689], [5.608, 8.125, 21.746], [0.562, 9.308, 16.608], [2.104, 5.405, 21.551], [0.188, 6.848, 20.024], [0.016, 8.135, 18.329], [7.353, 2.55, 23.559], [7.355, 9.242, 22.027], [9.102, 2.879, 21.743], [9.181, 5.494, 19.426], [9.105, 8.125, 21.743], [0.354, 9.24, 22.028], [7.35, 0.108, 23.501], [0.401, 4.253, 19.826], [9.132, 9.744, 15.836], [8.944, 9.513, 17.891], [9.101, 1.405, 23.129], [5.604, 2.879, 21.745], [5.913, -0.042, 16.112], [5.607, 5.407, 21.553], [3.964, 9.424, 19.947], [10.244, 0.767, 14.92], [0.491, 3.276, 17.963], [3.822, 1.416, 19.608], [3.857, 0.106, 23.5], [2.107, 2.876, 21.74], [0.356, 2.549, 23.552], [8.898, 0.29, 19.463], [5.603, 0.156, 21.541], [3.856, 7.8, 23.557], [7.346, 4.547, 19.793], [2.106, 8.126, 21.743], [3.847, 6.6, 19.592], [5.607, 6.654, 23.139], [3.525, 2.425, 16.092], [2.286, 0.019, 19.333], [5.603, 1.401, 23.13], [8.671, 7.088, 18.46], [2.322, 4.368, 18.0], [0.347, 0.108, 23.5], [5.47, 5.366, 19.365], [7.252, 1.541, 19.503], [1.916, 5.95, 19.439], [1.809, 1.66, 18.077], [7.579, 6.027, 15.025], [9.625, 1.795, 18.362], [7.352, 5.359, 23.517], [9.104, 6.656, 23.139], [3.852, 2.548, 23.559], [3.856, 3.992, 22.034], [2.102, 0.153, 21.547], [9.175, 4.281, 17.756], [3.855, 5.358, 23.509], [3.045, 9.971, 17.543], [6.319, 0.674, 14.168], [3.642, 4.831, 15.038], [3.416, 7.086, 16.56], [5.449, 1.482, 17.6], [5.493, 6.317, 15.572], [0.666, 6.294, 17.576], [2.055, 0.442, 15.782], [7.287, 9.472, 19.907], [3.838, 1.973, 11.077], [5.184, 3.014, 13.983], [4.756, 9.519, 12.9], [2.855, 3.272, 11.897], [5.565, 9.451, 17.923], [7.455, 2.807, 17.578], [9.458, 7.965, 14.93], [4.968, 7.857, 14.289], [2.478, 2.739, 13.765], [7.24, 8.322, 18.04], [1.623, 5.947, 15.582], [9.854, 3.002, 14.287], [4.054, 10.302, 15.048], [7.747, 0.835, 16.458]]}, "run_times": ["melt and quench of 2 cells with the learned potential PET-MAD, 64 runs (166 atoms): 3,061 to 6,061 s each on 4 vCPUs (AMD EPYC, Intel Xeon).", "r²SCAN relaxation, 127 runs (166 atoms): 162 to 914 s each on 16 vCPUs (AMD EPYC, Intel Xeon).", "HSE06 single point, 4 runs (166 atoms): 492 to 948 s each on 16 vCPUs (AMD EPYC, Intel Xeon)."]}